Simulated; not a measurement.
{"formula": "LiPuO2", "space_group": "P2_1/c", "property": "Bader charges", "method": {"name": "r²SCAN+U (U = 1 eV on Pu), with Bader's analysis of the density", "program": "our DFT code", "known_error": "In our tests on over 100 crystals, our DFT code's and VASP's mean charges of an element differed by 0.01 e in the median, and by about 0.3 e at most, in perchlorates, where our DFT code's match a calculation with all the electrons."}, "notes": ["Sites are numbered by element in the order of the structure's list, and are given only where an element's atoms differ by 0.05 e or more.", "A Bader charge is not an oxidation state: in a salt it's usually smaller, and in an alloy it also counts how the atoms share the space.", "Our own script averages the atoms' charges, and gives any maximum of the density on a bond between two like atoms of a non-metal or metalloid to those atoms.", "The values leave out spin–orbit coupling.", "The remaining notes are on the crystal's structure and ground state.", "With spin–orbit coupling a gap in r²SCAN+U is usually too narrow, so it needn't be nearer the real one than the gap without.", "r²SCAN+U can choose the wrong magnetic order, or give one to a crystal that really has none."], "caution": "The crystal's structure or ground state is in some doubt; see the notes after the results.", "values": {"mean_charges_e": {"Li": 0.88, "Pu": 2.04, "O": -1.46}, "charges_of_unlike_sites_e": {"O1": -1.49, "O2": -1.43}, "mean_basin_volumes_Å3": {"Li": 3.4, "Pu": 19.6, "O": 17.4}}, "structure": {"cell": {"a": 6.508, "b": 6.092, "c": 6.761, "beta": 120.56}, "sites": [["Li", "4e", 0.183, 0.1692, 0.397], ["Pu", "4e", 0.2768, 0.6385, 0.5417], ["O", "4e", 0.0517, 0.5974, 0.7313], ["O", "4e", 0.4673, 0.1965, 0.112]], "relaxed_in": "r²SCAN+U (U = 1 eV on Pu)", "starting_structure": "a calculated one from the Alexandria database"}, "ground_state": {"method": "r²SCAN+U", "program": "our DFT code", "energy_above_hull_meV_per_atom": 33, "magnetic_order": "antiferromagnetic"}, "notes_on_the_results": {"notes": ["The remaining notes are on the crystal's structure and ground state.", "The ground state's moments on plutonium are the spins alone, without the orbital moments that spin–orbit coupling brings. The real moments on plutonium, and their order, may be quite different, or they may vanish."]}, "run_times": {"this_property": ["Our DFT code, r²SCAN+U single point with Bader charges (32 atoms, 90 k-points, spin-polarised): 2.9 min on 16 vCPUs (Intel Xeon)."]}}